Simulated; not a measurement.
{"formula": "ZrCoBi", "space_group": "F-43m", "property": "point defect", "of": {"defect": "C on Bi's site"}, "method": {"name": "HSE06 supercell at one k-point, with the atoms held where r²SCAN left them after a search in PBEsol, and corrected for its size", "program": "VASP 6.6.1, with our DFT code for the band gap and the permittivities, and pydefect 0.10.1 for the correction", "known_error": "Only two deep acceptors' levels were checked, which were 0.06 and 0.13 eV deeper than measured."}, "notes": ["Only the nearest neighbours are listed, so longer bonds may be left out.", "HSE06 may make the gap of a non-magnetic compound of Co far too wide, as it does pyrite's by over 1 eV, so levels may lie nearer one edge or both than is given."], "caution": "Some of these results are doubtful; see the notes after them.", "values": {"host_band_gap_eV": 1.31}, "structure": {"cell": {"a": 6.184}, "sites": [["Zr", "4a", 0, 0, 0], ["Co", "4c", 0.25, 0.25, 0.25], ["Bi", "4b", 0.5, 0.5, 0.5]], "relaxed_in": "r²SCAN", "starting_structure": "a calculated one from the Materials Project"}, "ground_state": {"method": "r²SCAN", "program": "our DFT code", "energy_above_hull_meV_per_atom": 0, "magnetic_order": "none"}, "notes_on_the_results": {"notes": ["Charges from +3 to −1 were calculated, in a supercell of 48 atoms whose images lie 10.7 Å apart. There, at one mean-value k-point, away from Γ, VASP relaxed 16 defect structures with PBEsol, and then, with r²SCAN, the best at each charge that the defect held. A relaxation stops, often at its first step in the second functional, once it is predicted to gain under 4 meV more in the first or 8 meV in the second, and that gain is counted. One that runs out of steps may have up to 50 meV left. The size correction (after Kumagai and Oba) uses a static permittivity of 28.", "VASP then ran HSE06 on five of the defect's structures and on the perfect cell, with the atoms held. Those are the states that were stable in r²SCAN or might become so, and the hybrid hasn't tested any other charge. The valence-band top is the perfect cell's highest level, moved by r²SCAN's step from its k-point to the true top, and the gap of 1.3 eV is HSE06's by our DFT code. These values leave out spin–orbit coupling, which narrows the ground state's gap by 0.03 eV.", "The study in r²SCAN has these doubts. The closed shell at a charge of +1 came out unstable beside a stable open one, from whose structure it wasn't started. So a lower form or spin of it may have been missed, and its energy and levels aren't settled. That charge may be the lowest in mid-gap, so the energy there isn't settled. The hybrid ran only on its structures, so a level beside a charge of +1 isn't settled here either.", "As the Fermi level rises through the gap, the defect's charge seems to go from +2 to 0, then −1. (+2/0) isn't settled: at a charge of +1, a further electron may well be held like the one before it, but this method can't show by how much. Whatever that state's energy, the charges +2 and 0 cross 0.80 eV above the valence-band top and 0.51 eV below the conduction-band bottom. The charge of 0 may not be stable at all, since the state at a charge of +1 may lie lower. (0/−1) isn't settled, and came out 0.84 eV above the valence-band top and 0.47 eV below the conduction-band bottom.", "Counting from the valence-band top, the study from r²SCAN's energies, in the same gap, has (+3/0) at 0.46 eV; (0/−1) at 0.62 eV. Not all of that study's levels are settled.", "At a charge of −1, it has 4 Co at 2.47 to 2.54 Å and 6 Zr at 2.84 to 2.89 Å, where Bi had 4 Co at 2.68 Å and 6 Zr at 3.09 Å. At a charge of 0, with one unpaired electron and 48% of the atoms' spin on three Co, it has 2 Co at 1.92 Å and 5 Zr at 2.43 to 3.26 Å, where Bi had 4 Co at 2.68 Å and 6 Zr at 3.09 Å (of which 1 Zr is now 3.65 Å away and 2 Co are now 3.03 to 3.45 Å away), and lies 0.8 Å off the site. At a charge of +2, with one unpaired electron, it has 3 Co at 1.91 Å and 3 Zr at 2.52 to 2.93 Å, where Bi had 4 Co at 2.68 Å and 6 Zr at 3.09 Å (of which 3 Zr are now 3.44 to 3.58 Å away and 1 Co is now 3.47 Å away), and lies 0.7 Å off the site, and 2 Co atoms have moved 0.9 to 1.0 Å towards the defect's site.", "At a charge of +2, HSE06 leaves a force of 1.0 eV/Å, net of any in the perfect cell, on an atom, so that state might gain up to some tenths of an eV by relaxing.", "At a charge of +2 and 0 the host's own atoms have taken moments in the hybrid, which the runs without spin lack. That can make it far too stable, so these levels and energies can't be trusted.", "These further numbers aren't settled. By HSE06's own states, at +3, +2, +1, 0 and −1, (+2/+1) lies 0.04 eV inside the conduction band.", "The remaining notes are on the crystal's structure and ground state.", "Spin–orbit coupling narrows the gap in r²SCAN little, if at all. In our tests on such compounds of Pb, Bi or Po, that gap was typically 20 to 30% narrower than HSE06's, which may itself be too wide."]}, "run_times": {"this_property": ["Our DFT code, r²SCAN single point (3 atoms, 6×6×6 k-mesh): 4 s on 4 vCPUs (AMD EPYC).", "Our DFT code, HSE06 single point with band energies (3 atoms, 6×6×6 k-mesh, bands at 2 k-points): 18 s on 16 vCPUs (AMD EPYC).", "Our DFT code, r²SCAN single point with band energies (3 atoms, 7×7×7 k-mesh, bands at 4 k-points): 5 s on 4 vCPUs (AMD EPYC).", "Our DFT code, r²SCAN DFPT Γ-point phonons, permittivity and Born charges with their ground state (3 atoms, 6×6×6 k-mesh, further k-points of its own for the field's response): 10 s on 4 vCPUs (AMD EPYC).", "pydefect, finite-size charge corrections, 21 runs: 1 to 3 s each on 4 vCPUs, summing to 43 s.", "Its runs, timed or not, include those on the perfect crystal, and the semilocal search for the defect's structures."]}}